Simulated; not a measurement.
{"formula": "Cu2FeCl6", "space_group": "Ima2", "property": "Bader charges", "method": {"name": "r²SCAN+U+rVV10 (U = 3 eV on Cu and 2.5 eV on Fe), with Bader's analysis of the density", "program": "our DFT code", "known_error": "In our tests on over 100 crystals, our DFT code's and VASP's mean charges of an element differed by 0.01 e in the median, and by about 0.3 e at most, in perchlorates, where our DFT code's match a calculation with all the electrons."}, "notes": ["Sites are numbered by element in the order of the structure's list, and are given only where an element's atoms differ by 0.05 e or more.", "A Bader charge is not an oxidation state: in a salt it's usually smaller, and in an alloy it also counts how the atoms share the space.", "Our own script averages the atoms' charges, and gives any maximum of the density on a bond between two like atoms of a non-metal or metalloid to those atoms.", "The remaining notes are on the crystal's structure and ground state.", "In our tests on five chlorides and bromides, the gap in r²SCAN with a U was up to 1.5 eV too narrow.", "r²SCAN+U+rVV10 can choose the wrong magnetic order, or give one to a crystal that really has none.", "Where Cu is beyond divalent, the gap and the moments can be false: r²SCAN with a U gave both to LaCuO₃, whose films are paramagnetic metals (Wang et al., arXiv:2504.07369, 2025)."], "structure": {"cell": {"a": 12.207, "b": 5.9, "c": 11.967}, "sites": [["Cu", "4b", 0.25, 0.0376, 0], ["Cu", "4b", 0.25, 0.6167, 0.1044], ["Fe", "4a", 0, 0, 0.7942], ["Cl", "4b", 0.25, 0.246, 0.1515], ["Cl", "4b", 0.25, 0.7045, 0.9236], ["Cl", "8c", 0.0864, 0.748, 0.1855], ["Cl", "8c", 0.0978, 0.217, 0.9086]], "relaxed_in": "r²SCAN+U+rVV10 (U = 3 eV on Cu and 2.5 eV on Fe)", "starting_structure": "a calculated one from the Alexandria database"}, "values": {"mean_charges_e": {"Cu": 0.82, "Fe": 1.62, "Cl": -0.54}, "charges_of_unlike_sites_e": {"Cu1": 0.87, "Cu2": 0.76}, "mean_basin_volumes_Å3": {"Cu": 12.9, "Fe": 11.0, "Cl": 29.7}}, "ground_state": {"method": "r²SCAN+U+rVV10", "program": "our DFT code", "energy_above_hull_meV_per_atom": 89, "magnetic_order": "antiferromagnetic"}, "notes_on_the_results": {"notes": ["The remaining notes are on the crystal's structure and ground state.", "The crystal's relaxation began in space group C2/c with 18 atoms in the primitive cell, and didn't keep that symmetry."]}, "run_times": {"this_property": ["Our DFT code, r²SCAN+U+rVV10 single point with Bader charges (36 atoms, 48 k-points, spin-polarised): 4.8 min on 16 vCPUs (Intel Xeon)."]}}